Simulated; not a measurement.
{"formula": "AuGeBi", "space_group": "C2", "property": "band gap", "method": {"name": "HSE06, without phonons or spin–orbit coupling, but for the values that name the coupling", "program": "dft", "known_error": "In our tests HSE06 closed several narrow gaps, of up to 0.3 eV, and an optical one of 0.75 eV. A zero can also be false where the real crystal has a lower symmetry."}, "structure": {"cell": {"a": 7.473, "b": 6.778, "c": 6.787, "beta": 116.32}, "sites": [["Au", "4c", 0.244, 0, 0.2762], ["Ge", "4c", 0.1843, 0.8408, 0.5725], ["Bi", "4c", 0.2246, 0.6224, 0.1031]], "relaxed_in": "r²SCAN+rVV10", "starting_structure": "a guess, made by putting other elements into another crystal's structure, and relaxing or resizing it with learned potentials"}, "values": {"band_gap_eV": 0.0, "band_gap_with_spin_orbit_eV": 0.0}, "ground_state": {"method": "r²SCAN+rVV10", "program": "dft", "energy_above_hull_meV_per_atom": 87, "band_gap_eV": 0.0, "band_gap_with_spin_orbit_eV": 0.0, "magnetic_order": "none"}, "notes_on_the_results": {"notes": ["The valence and conduction bands overlap, by at least 0.65 eV.", "When HSE06 is made self-consistent with spin–orbit coupling, any gap is still under 0.05 eV."]}, "run_times": {"this_property": ["HSE06 single point with band energies (6 atoms, 96 k-points, bands at 8 k-points): 21 s on 16 vCPUs (AMD EPYC).", "HSE06+SOC single point with band energies (6 atoms, 96 k-points, bands at 3 k-points): 2.5 min on 16 vCPUs (AMD EPYC).", "Together these used 45 vCPU-minutes."]}}